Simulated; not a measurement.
{"formula": "Cs2BaInBi2", "space_group": "Pmc2_1", "property": "Bader charges", "method": {"name": "r²SCAN+rVV10, with Bader's analysis of the density", "program": "our DFT code", "known_error": "In our tests on over 100 crystals, our DFT code's and VASP's mean charges of an element differed by 0.01 e in the median, and by about 0.3 e at most, in perchlorates, where our DFT code's match a calculation with all the electrons."}, "notes": ["Sites are numbered by element in the order of the structure's list, and are given only where an element's atoms differ by 0.05 e or more.", "A Bader charge is not an oxidation state: in a salt it's usually smaller, and in an alloy it also counts how the atoms share the space.", "Our own script averages the atoms' charges, and gives any maximum of the density on a bond between two like atoms of a non-metal or metalloid to those atoms.", "Electrons between the atoms, as in an electride, count as an atom's unless the density has a maximum there.", "The values leave out spin–orbit coupling."], "caution": "The crystal's structure or ground state is in some doubt; see the notes after the results.", "structure": {"cell": {"a": 5.72, "b": 10.401, "c": 8.449}, "sites": [["Cs", "2a", 0, 0.1567, 0], ["Cs", "2b", 0.5, 0.0632, 0.3008], ["Ba", "2a", 0, 0.4727, 0.2931], ["In", "2b", 0.5, 0.321, 0.6413], ["Bi", "2a", 0, 0.2144, 0.5666], ["Bi", "2b", 0.5, 0.3919, 0.0165]], "relaxed_in": "r²SCAN+rVV10", "starting_structure": "a calculated one from the Alexandria database"}, "values": {"mean_charges_e": {"Cs": 0.63, "Ba": 1.27, "In": 0.01, "Bi": -1.27}, "charges_of_unlike_sites_e": {"Cs1": 0.61, "Cs2": 0.66, "Bi1": -1.23, "Bi2": -1.31}, "mean_basin_volumes_Å3": {"Cs": 39.9, "Ba": 31.1, "In": 33.4, "Bi": 53.5}}, "ground_state": {"method": "r²SCAN+rVV10", "program": "our DFT code", "energy_above_hull_meV_per_atom": 33, "magnetic_order": "none"}, "notes_on_the_results": {"notes": ["The remaining notes are on the crystal's structure and ground state.", "The crystal's relaxation moved far from the starting structure.", "Spin–orbit coupling takes the ground state's density of states at the Fermi level from 0.17 to 0.21 per eV per atom."]}, "run_times": {"this_property": ["Our DFT code, r²SCAN+rVV10 single point with Bader charges (12 atoms, 200 k-points): 43 s on 16 vCPUs (Intel Xeon)."]}}